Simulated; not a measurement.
{"guest": "Cu", "face": "Mo(110)", "about": "Cu in place of Mo, from the face inwards. That bears on whether it gathers at the face of a growing film of Mo, or is buried in it. The face was cut from the crystal with a = 3.15 Å.", "method": "Plane-wave PAW DFT in VASP 6.6.1, with its usual datasets at 450 eV. rev-vdW-DF2 made the structures, from the proposals of the learned potential PET-MAD. RPBE, BEEF-vdW and r²SCAN+rVV10 are single points on those, with all lengths scaled to each one's own lattice. The face is an ideal one, in a small cell with no other defect, and energies are electronic unless they say otherwise. The slab is Mo48, 11.1 Å thick with its lowest 16 atoms held, in a cell of 0.56 nm² by 24.6 Å. Its k-mesh is 3×3 for structures and 5×5 for energies, which are extrapolated from a Gaussian smearing of 0.2 eV, and have a dipole correction. The slab's runs have no spin, and each state was tested for a magnet from one start in rev-vdW-DF2. Against rev-vdW-DF2's, lengths are +0.9% in RPBE, +0.6% in BEEF-vdW, +0.0% in r²SCAN+rVV10. The guest is counted from solid Cu, and the atom that it replaces from solid Mo.", "search": "One Mo atom was replaced in each of 3 of its planes. At each site, PET-MAD relaxed 32 starts up to 1.5 Å off the site, and DFT the lowest one or two that stayed within 2.4 Å of it and left the other atoms on theirs. Any structure in which whole planes of the film had slid was set aside, even if lower, since these values are for the unfaulted film. The guest may be lower between the atoms, on top of the face, or where a neighbour has filled the site, none of which is sought here, and nor is any barrier.", "known_errors": ["Our check against measurements, mostly quoted ones, had only lone atoms in pure metals, with no halogen and only two on a lattice site. It added the interstitials' zero-point energies. For the deepest H's energy against the enthalpy of solution in the bulk, in 14 cases (H), rev-vdW-DF2 was off by a mean 0.11 eV (24% of their mean size), and by 21% in the changes between them, which met our mark. The first figure is 42% in RPBE, 52% in BEEF-vdW and 23% in r²SCAN+rVV10. For the face's state against the deepest, beside the enthalpy of segregation, in 15 cases (C, S, Si and H), rev-vdW-DF2 was off by a mean 0.29 eV (23% of their mean size), and by 56% in the changes between them, which missed our mark. The first figure is 25% in RPBE, 25% in BEEF-vdW and 30% in r²SCAN+rVV10. Those on a lattice site were off by 0.70 eV (50%) and 0.75 eV (79%), against measurements that we had marked beforehand as weak.", "In random samples, the differences between a case's states and tops moved by a mean 0.01 eV (1% of their mean size) and at most 0.10 eV, in 174 cases, with two more k-points each way in rev-vdW-DF2. Lone atoms' formation energies then moved by a mean 0.01 eV (1% of their mean size) and at most 0.14 eV, in 171 cases. The Bader charges' grid wasn't tested.", "Our DFT code, a second code with its own datasets, differed on the energies between states and tops by a mean 0.02 eV (1% of their mean size) and at most 0.14 eV, in 122 cases, and in r²SCAN+rVV10 by a mean 0.02 eV (1% of their mean size) and at most 0.15 eV, in 122 cases. It didn't repeat the formation energies.", "On lattice sites, a larger slab moved those differences in rev-vdW-DF2 by a mean 0.11 eV (13% of their mean size) and at most 0.53 eV, in 18 cases, and the formation energies by a mean 0.09 eV (5% of their mean size) and at most 0.59 eV, in 20 cases.", "Between the atoms, a larger slab moved those differences in rev-vdW-DF2 by a mean 0.08 eV (4% of their mean size) and at most 0.37 eV, in 9 cases, and the formation energies by a mean 0.05 eV (4% of their mean size) and at most 0.20 eV, in 9 cases.", "With three times the starts, on the same potential, 1 of 119 states and 1 of 15 tops were new or over 0.05 eV lower."], "sites": [{"site_under_the_outermost_atoms_Å": 0.0, "the_guest_lies": "in the site", "formation_energy_eV": {"rev-vdW-DF2": 0.13, "RPBE": 0.12, "BEEF-vdW": 0.08, "r²SCAN+rVV10": 0.23, "range": "0.15 eV, 107% of their mean size", "signs": "agree"}, "energy_over_that_at_4.4_Å_eV": {"rev-vdW-DF2": -0.95, "RPBE": -0.93, "BEEF-vdW": -1.0, "r²SCAN+rVV10": -0.94, "range": "0.07 eV, 7% of their mean size", "signs": "agree"}, "in_rev-vdW-DF2": {"move_off_the_site_Å": 0.02, "height_over_the_clean_face's_outermost_atoms_Å": -0.02, "nearest_neighbours_Å": {"Mo": [2.67, 2.67, 2.79, 2.79, 2.79, 2.79, 3.02, 3.03, 3.13, 3.13]}, "bader_charge_e": -0.39, "largest_move_of_a_film_atom_Å": 0.08, "it_and_its_neighbours_Å": "Cu 0.00 0.00 -0.02; Mo -1.30 0.92 -2.16; Mo 1.30 -0.92 -2.16; Mo 2.63 0.95 -0.02; Mo 0.02 2.79 -0.02; Mo -0.02 -2.79 -0.02; Mo -2.63 -0.95 -0.02; Mo -1.26 -1.79 -2.10; Mo 1.27 1.79 -2.10; Mo 2.55 -1.80 -0.01; Mo -2.55 1.81 -0.01"}}, {"site_under_the_outermost_atoms_Å": 2.1, "the_guest_lies": "in the site", "formation_energy_eV": {"rev-vdW-DF2": 1.12, "RPBE": 1.11, "BEEF-vdW": 1.13, "r²SCAN+rVV10": 1.21, "range": "0.10 eV, 9% of their mean size", "signs": "agree"}, "energy_over_that_at_4.4_Å_eV": {"rev-vdW-DF2": 0.04, "RPBE": 0.05, "BEEF-vdW": 0.04, "r²SCAN+rVV10": 0.04, "range": "0.01 eV, of values near zero", "signs": "agree"}, "in_rev-vdW-DF2": {"move_off_the_site_Å": 0.05, "height_over_the_clean_face's_outermost_atoms_Å": -2.18, "nearest_neighbours_Å": {"Mo": [2.72, 2.72, 2.73, 2.73, 2.73, 2.73, 2.75, 2.75, 2.99, 2.99, 3.09, 3.09, 3.11, 3.11]}, "bader_charge_e": -0.31, "largest_move_of_a_film_atom_Å": 0.13, "it_and_its_neighbours_Å": "Cu 0.00 0.00 -2.18; Mo 1.30 -0.92 -4.39; Mo -1.30 0.92 -4.39; Mo 0.00 2.73 -2.13; Mo 2.58 0.92 -2.13; Mo -2.58 -0.92 -2.13; Mo -0.01 -2.73 -2.13; Mo -1.35 0.95 0.02; Mo 1.35 -0.95 0.02; Mo 1.24 1.76 -0.11; Mo -1.24 -1.76 -0.11; Mo 1.27 1.80 -4.35; Mo -1.27 -1.80 -4.35; Mo -2.54 1.80 -2.14; Mo 2.54 -1.80 -2.14"}}, {"site_under_the_outermost_atoms_Å": 4.4, "the_guest_lies": "in the site", "formation_energy_eV": {"rev-vdW-DF2": 1.08, "RPBE": 1.06, "BEEF-vdW": 1.08, "r²SCAN+rVV10": 1.17, "range": "0.11 eV, 10% of their mean size", "signs": "agree"}, "in_rev-vdW-DF2": {"move_off_the_site_Å": 0.04, "height_over_the_clean_face's_outermost_atoms_Å": -4.41, "nearest_neighbours_Å": {"Mo": [2.72, 2.72, 2.74, 2.74, 2.74, 2.74, 2.76, 2.76, 3.08, 3.08, 3.11, 3.12, 3.12, 3.12]}, "bader_charge_e": -0.33, "largest_move_of_a_film_atom_Å": 0.07, "it_and_its_neighbours_Å": "Cu 0.00 0.00 -4.41; Mo -1.30 0.92 -6.62; Mo 1.30 -0.92 -6.62; Mo 0.01 2.74 -4.39; Mo -2.58 -0.92 -4.39; Mo 2.58 0.92 -4.39; Mo 0.00 -2.74 -4.39; Mo -1.30 0.92 -2.15; Mo 1.30 -0.92 -2.15; Mo 1.27 1.79 -6.57; Mo -1.27 -1.79 -6.57; Mo -2.54 1.80 -4.39; Mo 2.54 -1.80 -4.39; Mo 1.27 1.80 -2.19; Mo -1.27 -1.80 -2.19"}}], "run_times": ["a search with the learned potential PET-MAD, 4 runs (48 atoms): 31 to 47 s each on 16 vCPUs (AMD EPYC, Intel Xeon).", "rev-vdW-DF2 single point on a slab in our DFT code, 4 runs (48 atoms): 80 to 124 s each on 16 vCPUs (Intel Xeon).", "r²SCAN+rVV10 single point on a slab in our DFT code, 4 runs (48 atoms): 194 to 339 s each on 16 vCPUs (Intel Xeon)."]}